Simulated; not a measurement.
{"formula": "ZnSe", "space_group": "F-43m", "property": "a dopant's or impurity's charge states, levels and formation energy", "of": {"defect": "P on Se's site"}, "series": ["Guests on Se's site in ZnSe (F-43m)", "P on Se's site in different crystals"], "results": {"r²SCAN": {"method": {"name": "r²SCAN supercell at one k-point, searched from several starting structures in PBEsol, corrected for its size, and set against HSE06's band edges, with the energies of the states that are stable or nearly so from a larger supercell of 128 atoms", "program": "VASP 6.6.1 for the supercells and the alignment of the band edges, and our DFT code for the host's permittivities, gap in HSE06 and competing phases, with our own scripts for the search, the relaxations and the size correction", "known_error": "As it's run here, 23 levels of single acceptors were 0.20 eV from measured ones on average, or 48% of their mean depth, and mostly too deep. It gave no value for 1 more, which may be the harder ones. The tests of the method as it's run here weren't blind: the calculation, and our rules for which values count, were refined after results on those cases had been seen, though nothing was fitted to them. With earlier builds and no larger supercell, a blind test missed our pass mark on 15 acceptors, whose depths were 0.20 eV from measured ones on average (75% of the mean depth), and mostly too large. Localised holes have come out as much as 0.8 eV too deep, which for Zn in Ga₂O₃ was 108% of the measured depth. Formation energies were checked only for 8 interstitial 3d metals in Si, and were 0.43 eV (16%) from measured ones on average, and mostly too low.", "formation_energies": "They are VASP's, all shifted by under 0.01 eV, which is our DFT code's difference from it on single points at a charge of −1, each with its own elements. That is because VASP's PAW files here are lighter."}, "values": {"host_band_gap_in_HSE06_eV": 2.42, "stable_charges": [0, -1], "further_charges_may_be_stable": true, "transition_levels": [{"charges": "0/-1", "rests_on": "the carrier's orbital in the distorted cell without it, which avoids self-interaction", "above_valence_band_eV": 0.55, "below_conduction_band_eV": 1.88}], "formation_energy_with_fermi_level_at_valence_band_top_eV": {"0": 1.1, "-1": 1.64}, "formation_energy_with_fermi_level_in_mid_gap_eV": 0.43, "growth_for_these_energies": {"favours_the_defect": "most", "chemical_potentials_from_elements_at_0_K_eV": {"P": -0.4, "Se": -1.5}, "in_equilibrium_with": ["solid Zn₃P₂ from the Materials Project", "solid ZnP₂ from the Materials Project"]}, "unpaired_electrons": {"0": 1, "-1": 0}}, "bader_charges": {"method": "Bader's partition of r²SCAN's density in our DFT code, on VASP's structures and spins, in units of e. They are usually much smaller than formal charges.", "by_the_cell's_charge": {"−1": {"guest": -0.91, "atom_that_it_replaces": -0.84, "nearest_neighbours": [{"element": "Zn", "count": 4, "mean_charge": 0.76, "in_the_perfect_crystal": 0.84}]}}}, "second_code": {"method": "Our DFT code repeated the stable states in r²SCAN as single points on VASP's structures and spins, with its own PAW files and its own energies of the elements. It then searched each for a lower electronic state, with the spin free and the atoms held. The structures, the band edges, any change in a larger supercell and any hydrogen-like estimate are taken from the first calculation, so those aren't checked. For a localised carrier only the closed shell at its structure was repeated, since its energy is taken from that.", "levels_above_valence_band": {"(0/−1)": {"VASP_eV": 0.55, "dft_eV": 0.54, "difference_as_percent_of_the_gap": -0.2}}, "formation_energy_from_the_elements_in_mid_gap": {"VASP_eV": 1.54, "dft_eV": 1.54, "difference_as_percent": 0.2}, "search_by_charge": {"−1": "It found no state more than 0.05 eV lower."}}}, "HSE06": {"method": {"name": "HSE06 supercell at one k-point, with the atoms relaxed from where r²SCAN left them after a search in PBEsol, and corrected for its size, with r²SCAN's changes of energy in a larger supercell of 128 atoms", "program": "Our DFT code, after the semilocal runs in VASP 6.6.1, with our own scripts for the search, the relaxations and the size correction", "known_error": "As it's run here, 22 levels of single acceptors were 0.12 eV from measured ones on average, or 29% of their mean depth. It gave no value for 2 more, which may be the harder ones. The tests of the method as it's run here weren't blind: the calculation, and our rules for which values count, were refined after results on those cases had been seen, though nothing was fitted to them. It usually binds a localised hole less deeply than the study in r²SCAN does."}, "values": {"host_band_gap_eV": 2.42, "stable_charges": [0, -1], "further_charges_may_be_stable": true, "transition_levels": [{"charges": "0/-1", "above_valence_band_eV": 0.42, "below_conduction_band_eV": 2.0}], "capture_of_a_carrier": {"charge_before": 0, "captures": "electron", "zero_phonon_line_eV": 2.0, "relaxation_energy_eV": 0.33, "mean_phonon_energy_meV": 28, "huang_rhys_factor": 11.8, "classical_barrier_to_nonradiative_capture_eV": 2.11, "emission_peak_if_radiative_eV": 1.67, "emission_width_at_300_K_eV": 0.32}}}, "DD-RSH-CAM": {"method": {"name": "DD-RSH-CAM supercell at one k-point, with the atoms relaxed from where r²SCAN left them after a search in PBEsol, and corrected for its size, with r²SCAN's changes of energy in a larger supercell of 128 atoms", "program": "Our DFT code, after the semilocal runs in VASP 6.6.1, with our own scripts for the search, the relaxations and the size correction", "known_error": "As it's run here, 20 levels of single acceptors were 0.53 eV from measured ones on average, or 122% of their mean depth, and mostly too deep. We count that as a miss. It gave no value for 4 more, which may be the harder ones. The tests of the method as it's run here weren't blind: the calculation, and our rules for which values count, were refined after results on those cases had been seen, though nothing was fitted to them. Localised holes have come out over 1 eV too deep, which for Li in MgO is over 150% of the measured depth."}, "values": {"host_band_gap_eV": 3.08, "stable_charges": [1, 0, -1], "further_charges_may_be_stable": true, "transition_levels": [{"charges": "+1/0", "above_valence_band_eV": 0.11, "below_conduction_band_eV": 2.97}, {"charges": "0/-1", "above_valence_band_eV": 0.74, "below_conduction_band_eV": 2.34}], "capture_of_a_carrier": {"charge_before": 0, "captures": "electron", "zero_phonon_line_eV": 2.34, "relaxation_energy_eV": 0.42, "mean_phonon_energy_meV": 28, "huang_rhys_factor": 15.1, "classical_barrier_to_nonradiative_capture_eV": 2.17, "emission_peak_if_radiative_eV": 1.92, "emission_width_at_300_K_eV": 0.37}}}}, "agreement": "The functionals r²SCAN, HSE06 and DD-RSH-CAM agree that this defect can turn negative (an acceptor level), but not on whether it can also turn positive (a donor level): in r²SCAN and HSE06 it is stable at a charge of 0 and −1; in DD-RSH-CAM at +1, 0 and −1. A level counts here however deep it is, and needn't dope the crystal. In r²SCAN a state at a disputed charge isn't counted, so that difference may not be real. Further charges may be stable in each. The one level that can be compared is (0/−1): r²SCAN, HSE06 and DD-RSH-CAM put it 23%, 17% and 24% of the way up their gaps, and differ by 7% of the gap. These results aren't independent: the hybrids start from r²SCAN's structures and spins, or from each other's, and try no other charge, and r²SCAN takes HSE06's band edges.", "formation_energy_from_the_elements_in_mid_gap": {"about": "The guest comes from its element at 0 K, and any atom that it replaces returns to its own, so no compound limits their chemical potentials. The Fermi level is in the middle of HSE06's gap, and each method has its own lowest charge there. The elements have r²SCAN's structures and magnetic orders in each method, but for weak moments and moves worth under 0.05 eV, and any change that r²SCAN found in a larger supercell is added in each. Unless it's noted otherwise, the r²SCAN and rev-vdW-DF2 values are VASP's, shifted by our DFT code's difference from it on single points in r²SCAN. The HSE06 value comes from the same code and supercells as its levels, with no dispersion forces. The rev-vdW-DF2 value comes from single points in VASP on r²SCAN's structures and spins, at each charge within 0.5 eV of the lowest in r²SCAN. HSE06's and rev-vdW-DF2's formation energies haven't been checked against measurements.", "r²SCAN": {"program": "VASP, shifted towards our DFT code", "charge": -1, "energy_eV": 1.54}, "HSE06": {"program": "our DFT code", "charge": -1, "energy_eV": 1.68, "by_charge_with_fermi_level_at_valence_band_top_eV": {"0": 2.47, "−1": 2.89}}, "rev-vdW-DF2": {"program": "VASP, shifted towards our DFT code", "charge": -1, "energy_eV": 1.38}, "agreement": {"on_the_sign": "they agree", "spread_eV": 0.3, "spread_as_percent_of_the_mean_size": 20}}, "explaining_quantities": {"about": "These are for the first supercell, and the charges that came out stable, except those whose energy is only an estimate. Each functional relaxes from the last one's structure, and stops once it's predicted to gain under 8 meV more (16 in r²SCAN, after its first step), so distances may be a few hundredths of an Å off its own minimum, or still the last one's. One k-point can split bonds that should be equal, by as much as 6% for a soft centre in a narrow gap, and so a splitting of that size doesn't show a real distortion. A guest's move off its site may be false too. Orbitals are Kohn–Sham ones at the supercell's one k-point, which misses the band edges, and count from that functional's own valence-band top with no correction for the cell's charge, so they aren't transition levels. The nearest atoms needn't all be bonded.", "host_band_edges_on_r²SCAN's_structure_with_the_mean_potentials_aligned": {"r²SCAN": {"valence_band_top_eV": 0.0, "conduction_band_bottom_eV": 1.86}, "HSE06": {"valence_band_top_eV": -0.34, "conduction_band_bottom_eV": 2.08}}, "host_static_permittivity_in_r²SCAN_principal_values": [9.5, 9.5, 9.5], "r²SCAN": {"moments_and_shares": "within VASP's atomic spheres", "nearest_atoms_of_the_replaced_atom_Å": {"Zn": [2.45, 2.45, 2.46, 2.46]}, "by_charge": {"0": {"nearest_atoms_Å": {"Zn": [2.3, 2.3, 2.35, 2.5]}, "guest_off_its_site_Å": 0.05, "largest_move_of_a_host_atom_Å": 0.15, "percent_of_the_trapped_carrier_on_the_guest": 27}, "-1": {"no_atom_moved_in_this_functional": true, "nearest_atoms_Å": {"Zn": [2.28, 2.28, 2.29, 2.29]}, "guest_off_its_site_Å": 0.01, "largest_move_of_a_host_atom_Å": 0.18, "the_cell's_moment_μB": 0, "highest_filled_orbital": {"eV": 0.16, "percent_on_the_guest": 13}, "lowest_empty_orbital": {"eV": 3.0, "percent_on_the_guest": 1}}}}, "HSE06": {"moments_and_shares": "Hirshfeld's and Voronoi's, in our DFT code", "nearest_atoms_of_the_replaced_atom_Å": {"Zn": [2.45, 2.45, 2.46, 2.46]}, "by_charge": {"0": {"nearest_atoms_Å": {"Zn": [2.32, 2.32, 2.41, 2.41]}, "guest_off_its_site_Å": 0.06, "largest_move_of_a_host_atom_Å": 0.13, "the_cell's_moment_μB": 1, "moment_on_the_guest_μB": 0.37, "highest_filled_orbital": {"eV": -0.07, "percent_on_the_guest": 6}, "lowest_empty_orbital": {"eV": 0.66, "percent_on_the_guest": 33}}, "-1": {"no_atom_moved_in_this_functional": true, "nearest_atoms_Å": {"Zn": [2.28, 2.28, 2.29, 2.29]}, "guest_off_its_site_Å": 0.01, "largest_move_of_a_host_atom_Å": 0.18, "the_cell's_moment_μB": 0, "highest_filled_orbital": {"eV": 0.13, "percent_on_the_guest": 18}, "lowest_empty_orbital": {"eV": 3.62, "percent_on_the_guest": 1}}}}, "DD-RSH-CAM": {"moments_and_shares": "Hirshfeld's and Voronoi's, in our DFT code", "nearest_atoms_of_the_replaced_atom_Å": {"Zn": [2.45, 2.45, 2.46, 2.46]}, "by_charge": {"+1": {"nearest_atoms_Å": {"Zn": [2.4, 2.47, 2.58, 2.58]}, "guest_off_its_site_Å": 0.08, "largest_move_of_a_host_atom_Å": 0.13, "the_cell's_moment_μB": 2, "moment_on_the_guest_μB": 0.95, "highest_filled_orbital": {"eV": -0.15, "percent_on_the_guest": 2}, "lowest_empty_orbital": {"eV": 0.9, "percent_on_the_guest": 44}}, "0": {"nearest_atoms_Å": {"Zn": [2.34, 2.34, 2.44, 2.44]}, "guest_off_its_site_Å": 0.08, "largest_move_of_a_host_atom_Å": 0.14, "the_cell's_moment_μB": 1, "moment_on_the_guest_μB": 0.46, "highest_filled_orbital": {"eV": -0.08, "percent_on_the_guest": 5}, "lowest_empty_orbital": {"eV": 1.22, "percent_on_the_guest": 40}}, "-1": {"nearest_atoms_Å": {"Zn": [2.3, 2.3, 2.3, 2.3]}, "guest_off_its_site_Å": 0.01, "largest_move_of_a_host_atom_Å": 0.15, "the_cell's_moment_μB": 0, "highest_filled_orbital": {"eV": 0.22, "percent_on_the_guest": 25}, "lowest_empty_orbital": {"eV": 4.27, "percent_on_the_guest": 1}}}}}, "structure": {"host": {"relaxed_in": "r²SCAN", "relaxed_by": "our DFT code", "cell": {"a": 5.667}, "sites": [["Zn", "4a", 0, 0, 0], ["Se", "4c", 0.25, 0.25, 0.25]], "starting_structure": "a measured one from the Crystallography Open Database"}, "defect_in_r²SCAN": {"supercell_vectors_Å": [[-8.5, 0.0, 8.5], [0.0, 8.5, 8.5], [-8.5, 8.5, 0.0]], "the_16_nearest_atoms_from_the_guest_by_charge_Å": {"0": [["Zn", 1.37, -1.31, 1.31], ["Zn", -1.29, -1.31, -1.39], ["Zn", -1.29, 1.48, 1.3], ["Zn", 1.41, 1.5, -1.42], ["Se", -2.77, 0.05, 2.77], ["Se", -2.79, -2.79, -0.03], ["Se", 0.03, -2.8, 2.8], ["Se", -2.81, 0.01, -2.85], ["Se", 2.83, 0.04, -2.83], ["Se", 2.85, 0.0, 2.81], ["Se", 2.86, -2.81, -0.01], ["Se", 0.02, -2.82, -2.86], ["Se", -2.81, 2.87, -0.02], ["Se", 0.04, 2.88, 2.82], ["Se", 2.85, 2.86, -0.01], ["Se", 0.01, 2.86, -2.85]], "-1": [["Zn", 1.32, -1.32, 1.31], ["Zn", 1.32, 1.32, -1.32], ["Zn", -1.32, -1.33, -1.31], ["Zn", -1.32, 1.31, 1.33], ["Se", -2.82, 2.81, 0.03], ["Se", 0.03, 2.81, -2.82], ["Se", -2.82, -0.03, -2.82], ["Se", -0.01, 2.81, 2.83], ["Se", 2.83, 2.82, -0.01], ["Se", 2.83, -0.03, 2.82], ["Se", 2.83, 0.0, -2.82], ["Se", -0.01, -2.84, -2.82], ["Se", -2.82, 0.0, 2.84], ["Se", 0.02, -2.84, 2.83], ["Se", -2.83, -2.84, -0.01], ["Se", 2.83, -2.84, 0.01]]}}}, "notes": {"on all the methods": ["Charges from +1 to −1 were calculated, in a supercell of 54 atoms whose images lie 12.0 Å apart. There, at one mean-value k-point, away from Γ, VASP relaxed 23 defect structures with PBEsol, and then, with r²SCAN, the best at each charge that the defect held. A relaxation stops, often at its first step in the second functional, once it is predicted to gain under 4 meV more in the first or 8 meV in the second (16 after its first step), and that gain is counted. One that runs out of steps may have up to 50 meV left. The size correction (after Kumagai and Oba) uses a static permittivity of 9.5. Of the structures in PBEsol, 12 began from random distortions, at charges of +1, 0 and −1. Where PBEsol left other forms near the best there, the lowest few were relaxed in r²SCAN too. That stage found no clearly lower state that is counted.", "Only the nearest neighbours are listed, so longer bonds may be left out.", "Every value leaves out spin–orbit coupling, which in r²SCAN narrows the host's gap by 0.12 eV (7%).", "The host was relaxed with its symmetry kept. On a coarser k-mesh that both codes took, VASP's gap with the supercell's PAW files differs from our DFT code's in HSE06 by −0.020 eV (−0.8%), and in DD-RSH-CAM by −0.033 eV (−1.1%).", "DD-RSH-CAM's share of exact exchange comes from the electronic permittivity in r²SCAN, and wasn't made self-consistent. Fitted to the screening in the random-phase approximation on r²SCAN's bands, its inverse range is 1.23 Å⁻¹.", "The search can still miss a lower structure. In 91 settled defects of a random sample, twelve further random starting structures at each charge that they held lowered the least energy at some Fermi level by over 0.1 eV in 11, in r²SCAN's first supercell. The median of those falls was 0.4 eV (17% of the gap), and the largest 1.9 eV. Counting unstable charges too, 27 of 424 states fell by over 0.1 eV. This record's values include no such further random structures.", "To scale any error here, 0.1 eV is 4.1% of this crystal's gap in HSE06. The tests and other runs of ours that the methods' notes cite mostly used earlier builds of the programs."], "on r²SCAN": ["Aligned by the mean electrostatic potential, HSE06's valence-band top lies 0.34 eV below r²SCAN's, and its conduction-band bottom 0.22 eV above r²SCAN's, whose gap is 1.86 eV with the supercell's settings. Unless it is said below, a deep level stays put while those edges move, so its depth changes by that edge's shift.", "With r²SCAN, VASP also relaxed the states that are stable or nearly so in a larger supercell, of 128 atoms whose images lie 16.0 Å apart, and corrected them likewise. That changed their energies by +0.07 eV at 0, +0.07 eV at 0 with the hole trapped and −0.01 eV at −1. The results include those changes, while the structures are the first cell's. Any other charge takes the change of the nearest one that was repeated without a trapped carrier. Counting from the valence-band top, the first cell alone gave (0/−1) at 0.62 eV.", "At the level (0/−1) the hole is localised on a single P (one with 4 Zn neighbours), though it is at the point of spreading. Its energy is taken from the orbital that it empties, in the distorted cell with that orbital filled, since r²SCAN would spread it out, and moves with the valence-band top from r²SCAN to HSE06. It isn't known whether the defect can turn positive, since no starting structure put a second hole into the first one's distortion.", "At a charge of −1, it has 4 Zn at 2.28 Å, where Se had 4 Zn at 2.45 Å. At a charge of 0 the defect has the localised hole. 27% of its orbital is on one P, with 20% in all on two Se and 16% in all on two Zn nearby. The P's 4 bonds to Zn, of 2.28 Å, lengthen by between 0.02 and 0.21 Å.", "The following capture's numbers are only for information, and aren't settled, since the carrier is loosely trapped, and in an earlier test in GaN such a one's emission came out 0.8 eV too low, or 23% of its gap. At a charge of 0 the defect can capture an electron from the conduction-band bottom, which frees 1.88 eV. The atoms then move, by 2.3 amu^½ Å in mass-weighted distance, and give 0.29 eV to phonons, so the emission peaks at 1.59 eV. That relaxation includes its change of −0.07 eV from the first supercell to the larger one in r²SCAN. Of the first supercell's 0.36 eV, 0.10 eV is the correction for the cell's size, mostly for the ions' polarisation beyond it. The motion and its forces are only those within the cell. By the forces that set off that motion, the phonons' mean energy is 27 meV, and so the Huang–Rhys factor is 11. That makes the band 0.21 eV wide at half its height in the cold, and 0.30 eV at 300 K. The two states' parabolas cross 2.2 eV up, which is the classical barrier to capture without light. Any error in HSE06's gap passes into these energies.", "These further numbers aren't settled. A state at a charge of +1 isn't counted, since this method can't put a further, loosely held hole on the same footing as the trapped first one. If it is counted, then by r²SCAN's own states, at +1, 0 and −1, without the trapped one, (+1/0) lies 0.06 eV above the valence-band top. A carrier in a wide orbital is counted from its band edge there, and moves with it from r²SCAN to HSE06. The energy of so spread a hole depends on the cell. At its one k-point, the perfect crystal's highest filled level lies 0.07 eV below the valence-band top.", "With the Fermi level less than 0.78 eV below the conduction-band bottom its energy is below zero, so it would form until it had pushed the Fermi level back.", "In GaN, two holes that spread as far over their neighbours as this one still came out about 0.2 eV too deep, or 6% of its gap, in the larger supercell. HSE06 often makes so wide a gap too narrow, by a few tenths of an eV or, in the widest, by over 2 eV, so levels may lie further from one edge or both than is given, and one just inside the true gap may be missed. The edges' error also passes into the formation energies of charged states, and of those with a shallow or localised carrier.", "The chemical potentials rest on energies at 0 K in r²SCAN, by our DFT code, of the elements, the host and any competing phases, each relaxed within its symmetry and searched for lower magnetic states in small cells. Those phases were picked from lists of known and predicted crystals by earlier calculations and learned potentials' estimates, so one may have been missed. Unmeasured cells that seem to be only the host with a little of the guest weren't counted."], "on HSE06": ["Our DFT code then relaxed the perfect cell and four of the defect's structures in HSE06, on the same lattice. The perfect cell's atoms hardly moved. The valence-band top is the perfect cell's highest level, moved by HSE06's step from its k-point to the true top, and the gap of 2.4 eV is HSE06's by our DFT code.", "At each structure's end our DFT code searched for a lower electronic state, with the net spin free. The atoms were held in that search, so it can miss a state that is lower only once they have moved. For the states that count it found none more than 0.03 eV lower.", "With r²SCAN, VASP also relaxed the states that are stable or nearly so in a larger supercell, of 128 atoms whose images lie 16.0 Å apart, and corrected them likewise. That changed their energies by +0.07 eV at 0 and −0.01 eV at −1. HSE06 wasn't run in that cell, and its energies at those charges are given the same changes. Any other charge takes the change of the nearest one that was repeated without a trapped carrier. Where its own hole is spread and not trapped, that state takes the change of the one without it.", "As the Fermi level rises through the gap, the defect's charge goes from 0 to −1. (0/−1) lies 0.42 eV above the valence-band top and 2.00 eV below the conduction-band bottom. No positive state was found to be stable in the gap (but no starting structure put a second hole into the first one's distortion).", "Counting from the valence-band top, the study from r²SCAN's energies, in the same gap, has (0/−1) at 0.54 eV. That study's energy at a charge of 0 isn't plain r²SCAN's, whose self-interaction tends to spread a carrier. The trapped hole's energy is taken from its orbital, as calculated in the same structure without that carrier.", "At a charge of −1, it has 4 Zn at 2.28 Å, where Se had 4 Zn at 2.45 Å. At a charge of 0, with one unpaired electron and 37% of the atoms' spin on one P, it has 4 Zn at 2.32 to 2.41 Å, where Se had 4 Zn at 2.45 Å.", "The defect's own relaxation in HSE06 gained 0.07 eV at +1, 0.05 eV at 0 and 0.00 eV at −1. With self-interaction taken out, the study in r²SCAN traps a hole 0.54 eV from the valence-band top, at a charge of 0. Methods can differ by half an eV or more on such a carrier, even on one structure.", "At a charge of 0 the defect can capture an electron from the conduction-band bottom, which frees 2.00 eV. The atoms then move, by 2.3 amu^½ Å in mass-weighted distance, and give 0.33 eV to phonons, so the emission peaks at 1.67 eV. Of that relaxation, 0.10 eV is the correction for the cell's size, mostly for the ions' polarisation beyond it. The motion and its forces are only those within the cell. By the forces that set off that motion, the phonons' mean energy is 28 meV, and so the Huang–Rhys factor is 12. That makes the band 0.23 eV wide at half its height in the cold, and 0.32 eV at 300 K. The two states' parabolas cross 2.1 eV up, which is the classical barrier to capture without light. Any error in HSE06's gap passes into these energies. Stiff modes rule the phonons' mean energy, so the Huang–Rhys factor is a lower bound. This hybrid's light, as it's calculated here, wasn't checked against measurement.", "HSE06 often makes so wide a gap too narrow, by a few tenths of an eV or, in the widest, by over 2 eV, so levels may lie further from one edge or both than is given, and one just inside the true gap may be missed."], "on DD-RSH-CAM": ["Our DFT code then relaxed the perfect cell and four of the defect's structures in DD-RSH-CAM, on the same lattice. The perfect cell's atoms hardly moved. The valence-band top is the perfect cell's highest level, moved by DD-RSH-CAM's step from its k-point to the true top, and the gap of 3.1 eV is DD-RSH-CAM's by our DFT code. DD-RSH-CAM's share of exact exchange falls from 100% at short range to 16% at long range, which is the inverse of the crystal's electronic permittivity, and is half way between at 0.4 Å.", "At each structure's end our DFT code searched for a lower electronic state, with the net spin free. The atoms were held in that search, so it can miss a state that is lower only once they have moved. For the states that count it found none more than 0.03 eV lower.", "With r²SCAN, VASP also relaxed the states that are stable or nearly so in a larger supercell, of 128 atoms whose images lie 16.0 Å apart, and corrected them likewise. That changed their energies by +0.07 eV at 0 and −0.01 eV at −1. DD-RSH-CAM wasn't run in that cell, and its energies at those charges are given the same changes. Any other charge takes the change of the nearest one that was repeated without a trapped carrier. Where its own hole is spread and not trapped, that state takes the change of the one without it.", "As the Fermi level rises through the gap, the defect's charge goes from +1 to 0, then −1. (+1/0) lies 0.11 eV above the valence-band top and 2.97 eV below the conduction-band bottom. (0/−1) lies 0.74 eV above the valence-band top and 2.34 eV below the conduction-band bottom.", "Counting from the valence-band top, the study from r²SCAN's energies, in HSE06's gap of 2.4 eV, has (0/−1) at 0.54 eV. That puts (0/−1) 1.88 eV below HSE06's conduction-band bottom. That study's energy at a charge of 0 isn't plain r²SCAN's, whose self-interaction tends to spread a carrier. The trapped hole's energy is taken from its orbital, as calculated in the same structure without that carrier.", "At a charge of −1, it has 4 Zn at 2.30 Å, where Se had 4 Zn at 2.45 Å. At a charge of 0, with one unpaired electron and 46% of the atoms' spin on one P, it has 4 Zn at 2.34 to 2.44 Å, where Se had 4 Zn at 2.45 Å. At a charge of +1, with two unpaired electrons and 48% of the atoms' spin on one P, it has 4 Zn at 2.40 to 2.58 Å, where Se had 4 Zn at 2.45 Å.", "The defect's own relaxation in DD-RSH-CAM gained 0.20 eV at +1, 0.11 eV at 0 and 0.01 eV at −1. With self-interaction taken out, the study in r²SCAN traps a hole 0.54 eV from the valence-band top, at a charge of 0. Methods can differ by half an eV or more on such a carrier, even on one structure.", "At a charge of 0 the defect can capture an electron from the conduction-band bottom, which frees 2.34 eV. The atoms then move, by 2.6 amu^½ Å in mass-weighted distance, and give 0.42 eV to phonons, so the emission peaks at 1.92 eV. Of that relaxation, 0.10 eV is the correction for the cell's size, mostly for the ions' polarisation beyond it. The motion and its forces are only those within the cell. By the forces that set off that motion, the phonons' mean energy is 28 meV, and so the Huang–Rhys factor is 15. That makes the band 0.26 eV wide at half its height in the cold, and 0.37 eV at 300 K. The two states' parabolas cross 2.2 eV up, which is the classical barrier to capture without light. Any error in DD-RSH-CAM's gap passes into these energies. Stiff modes rule the phonons' mean energy, so the Huang–Rhys factor is a lower bound. This hybrid's light, as it's calculated here, wasn't checked against measurement.", "No starting structure put a second hole into the first one's distortion, so a state with two may lie lower than any here, which would deepen its level or add one.", "The level (+1/0) lies so near the valence-band top that the charge +1 may not be stable."]}, "run_times": ["HSE06 single point, with a search for lower states, in our DFT code, 2 runs (54 atoms): 78 to 165 s each on 8 vCPUs (AMD EPYC).", "HSE06 relaxation, with a search for lower states, in our DFT code, 5 runs (54 atoms): 67 to 1,307 s each on 8 vCPUs (AMD EPYC, Intel Xeon).", "HSE06 band edges of the host in our DFT code (2 atoms): 4 s on 16 vCPUs (AMD EPYC).", "DD-RSH-CAM single point, with a search for lower states, in our DFT code, 2 runs (54 atoms): 99 to 207 s each on 8 vCPUs (AMD EPYC).", "DD-RSH-CAM relaxation, with a search for lower states, in our DFT code, 5 runs (54 atoms): 143 to 1,482 s each on 8 vCPUs (AMD EPYC, Intel Xeon).", "DD-RSH-CAM band edges of the host in our DFT code (2 atoms): 8 s on 16 vCPUs (AMD EPYC).", "HSE06 single point of a reference in our DFT code, 2 runs (3 to 4 atoms): 9 to 17 s each on 8 vCPUs (AMD EPYC).", "r²SCAN single point, with a search for lower states, in our DFT code, 3 runs (54 atoms): 35 to 46 s each on 8 vCPUs (AMD EPYC).", "r²SCAN single point of a reference in our DFT code, 2 runs (3 to 4 atoms): 3 to 4 s each on 8 vCPUs (AMD EPYC)."]}